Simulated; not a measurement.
{"material": "amorphous SiO₂/largely crystalline HfO₂ with an oxide layer of 50% B and 50% Dy", "family": "dipole layers between amorphous silica and largely crystalline hafnia", "design": {"dopant": "B", "codopant": "Dy", "share": 50}, "added_cations_1e14_per_cm2": {"B": 3.63, "Dy": 3.63}, "method": "Learned potentials made this structure. NEP89 quenched the two films, and PET-MAD relaxed them, and then, with every mass set to 25 u, melted the middle of the stack at 5000 K, held it at 3200 K for 4.5 ps, cooled it to 1400 K in 9 ps and then to 100 K, and relaxed it. r²SCAN in our DFT code at 500 eV (PAW, Γ point, dipole correction) then relaxed it for up to 12 steps, towards 0.12 eV/Å. Atoms tagged 0 stayed where the potentials put them, and those tagged 2 moved as one body. The undoped stacks' and crystalline oxides' values were calculated beforehand in our DFT code, with the same PAW files. A threshold shift is the vacuum step of a blank, which is the same stack with a layer of HfO₂, less this stack's. The learned potential is poor for open 4f shells, so it melted Y in place of Dy, and only the DFT relaxation tells the two apart. There Dy is trivalent, with its 4f electrons held in the core, so their levels are left out of the gap.", "check_against_measurements": "This method missed its check: for six elements, differences between mean shifts were 0.32 V off, where 0.25 was allowed and predicting no change gives 0.44. That supports a large change's direction, and not its size. The other quantities are unchecked. No measured shift was compared for B. Measured with Dy alone, in other stacks: about −0.25 V from a 1 nm cap, of which an unknown share reached the interface (Van Elshocht et al., Journal of Vacuum Science and Technology B 27, 209, 2009).", "limits": "There is no silicon channel, gate metal or fixed charge, and the layer was put at the interface by hand. The potentials have no explicit long-range electrostatics. PET-MAD's energies favour large dipoles more than r²SCAN's do, so it probably exaggerates differences between layers. The slab's free faces can set its gap. The melt's height is fixed by an assumed volume for each oxide, which the added thickness mostly repeats.", "note": "This is one small glass. Its step scatters from glass to glass by 0.6 to 1.2 V, depending on the layer, so only the mean of many is a prediction. A state's shares are as our DFT code divides it among the atoms, and another division would give other shares.", "caution": "Some of these results are doubtful; see the notes after them.", "zero_of_the_shifts": "The blank only adds HfO₂ to HfO₂, which should shift nothing, yet its vacuum step lies 0.26 ± 0.05 V from that of the stack with no layer, for an unknown cause. So the zero of these shifts is unsure by about that much, and those from the blank were mostly more negative than the measured ones.", "threshold_shift_of_all_cells_V": {"mean": -0.361, "standard_error": 0.077, "cells": 128, "mean_from_the_stack_with_no_layer": -0.097}, "r2SCAN": {"vacuum_step_hafnia_less_silica_eV": -0.111, "slab_gap_eV": 3.706, "highest_filled_state_shares": {"O": 0.96, "Si": 0.0, "Hf": 0.04, "B": 0.0, "Dy": 0.0}, "lowest_empty_state_shares": {"O": 0.62, "Si": 0.34, "Hf": 0.01, "B": 0.0, "Dy": 0.02}, "threshold_shift_V": -1.507, "largest_force_left_eV_per_angstrom": 0.158, "dopants": {"B": {"effective_coordination_number": 3.22, "oxygen_bond_angstrom": 1.397, "share_of_its_oxygens_on_Si": 0.25, "share_of_its_oxygens_on_Hf": 0.67}, "Dy": {"effective_coordination_number": 5.01, "oxygen_bond_angstrom": 2.271, "share_of_its_oxygens_on_Si": 0.42, "share_of_its_oxygens_on_Hf": 0.63}}, "Si_O_Si_bridges": 43, "oxygens_on_one_Si": 9, "O_O_bonds": 0}, "structure_from_the_learned_potentials": {"cell_angstrom": [10.5, 10.5, 29.0], "elements": "O O O O Si O Si O O O O O Si O O Si Si Si O Si Si O O O Si O Si O O Si O O O Si O O O O O Si Si O O Si O O O O O Si Si O O O O O O Si Si O Si O O O Si Si O O Si O O Si O O Hf Hf O O O O O O O O O Hf Hf O Hf O Hf Hf Hf Hf O O Hf O Hf O O O O O O O O Hf Hf O Hf Hf Hf O O O Hf O O O O O O Hf O Hf O O O O O O Hf Hf O O O Hf O O O O Hf Hf O B B O B O O Dy O O Dy O Dy O O O B Dy O O", "tags": "10110000110111101011100100001110110111110001000101110100000011100101001011211212112221121211122221221211121222221122222121121111121221211112221211111111111111111111", "positions_angstrom": [[3.869, 8.257, 10.395], [8.443, 6.073, 7.866], [5.409, 5.866, 13.722], [5.015, 10.306, 11.774], [9.724, 2.888, 8.348], [2.887, 0.908, 8.052], [4.263, 3.494, 7.02], [10.034, 6.24, 5.856], [0.767, 9.266, 10.168], [1.016, 1.252, 11.407], [4.219, 4.968, 6.353], [9.006, 6.37, 10.374], [3.793, 1.702, 9.134], [2.904, 5.414, 12.643], [0.202, 5.643, 12.241], [7.697, 0.242, 5.878], [2.197, 2.32, 11.671], [8.454, 5.959, 6.233], [6.818, 1.588, 11.05], [1.65, 5.277, 11.611], [3.862, 6.318, 13.654], [3.634, 6.554, 8.215], [2.22, 6.694, 6.051], [0.777, 2.61, 14.87], [1.938, 1.7, 6.966], [7.77, 4.581, 5.643], [6.352, 8.117, 6.137], [4.83, 7.526, 5.993], [7.663, 4.122, 9.952], [5.947, 0.328, 10.497], [8.822, 2.843, 12.168], [3.028, 2.708, 6.264], [8.926, 8.79, 8.964], [8.689, 5.248, 9.275], [8.655, 2.882, 7.16], [9.072, 2.012, 9.587], [3.934, 7.816, 13.042], [0.208, 5.58, 16.328], [3.383, 1.824, 10.676], [8.098, 2.686, 10.758], [7.491, 9.409, 8.52], [9.236, 10.458, 5.434], [0.541, 7.594, 7.951], [0.899, 10.149, 11.547], [6.641, 9.567, 5.405], [3.904, 3.24, 8.612], [10.012, 4.357, 8.982], [6.848, 9.634, 9.976], [6.643, 8.289, 7.72], [3.202, 7.087, 9.661], [6.672, 4.889, 13.336], [2.307, 9.646, 12.143], [7.672, 0.173, 7.512], [9.428, 7.831, 12.474], [0.144, 10.117, 7.719], [0.609, 8.67, 5.55], [5.844, 3.1, 6.849], [0.024, 8.908, 8.799], [0.727, 7.261, 6.351], [7.322, 1.73, 5.325], [9.223, 6.341, 11.976], [1.606, 3.736, 11.178], [2.047, 6.192, 10.298], [1.306, 0.767, 5.794], [0.179, 10.134, 6.088], [3.84, 9.333, 12.492], [0.671, 2.4, 7.767], [7.919, 5.695, 12.65], [3.73, 6.478, 6.617], [7.495, 7.1, 5.591], [5.144, 0.836, 9.198], [7.357, 3.101, 6.232], [9.671, 0.666, 15.227], [8.152, 0.093, 17.7], [7.363, 7.182, 23.247], [9.088, 8.877, 18.264], [2.268, 8.901, 20.186], [8.511, 1.932, 23.674], [10.218, 5.42, 19.938], [8.837, 3.684, 21.862], [4.862, 2.129, 19.997], [6.933, 1.468, 14.81], [3.26, 5.429, 23.672], [0.863, 3.68, 21.669], [0.824, 8.932, 23.627], [1.254, 0.166, 19.66], [5.896, 7.122, 19.2], [8.512, 8.93, 23.675], [3.864, 1.611, 18.334], [6.111, 3.684, 21.662], [9.077, 1.82, 18.297], [7.968, 10.011, 15.53], [1.383, 7.025, 19.672], [7.363, 3.682, 23.248], [3.266, 8.936, 23.671], [6.07, 8.934, 23.616], [4.702, 8.934, 22.141], [10.209, 9.24, 19.938], [9.954, 8.933, 22.152], [3.266, 1.933, 23.67], [7.39, 4.34, 14.716], [3.582, 3.682, 21.854], [3.034, 6.038, 15.037], [2.282, 2.054, 19.417], [10.372, 3.554, 18.109], [3.587, 7.183, 21.862], [8.433, 2.744, 16.61], [4.702, 1.934, 22.141], [7.366, 0.181, 23.248], [0.822, 1.934, 23.629], [9.954, 1.933, 22.154], [2.116, 3.681, 23.251], [6.523, 3.058, 16.019], [7.77, 7.693, 19.005], [8.835, 7.186, 21.856], [6.066, 5.433, 23.619], [2.116, 7.182, 23.252], [6.113, 7.181, 21.66], [0.865, 7.185, 21.668], [5.207, 5.395, 19.939], [3.586, 0.185, 21.854], [0.052, 7.274, 18.172], [0.36, 0.431, 17.797], [2.12, 0.182, 23.253], [3.912, 8.575, 15.883], [6.257, 3.635, 19.485], [2.702, 1.992, 16.628], [10.34, 1.798, 20.041], [1.989, 9.689, 15.294], [0.818, 5.437, 23.62], [2.713, 7.792, 18.24], [8.508, 5.435, 23.671], [4.7, 5.432, 22.143], [1.028, 0.886, 15.926], [6.07, 1.935, 23.615], [3.221, 10.223, 18.526], [10.121, 10.028, 12.515], [1.113, 3.699, 19.663], [7.5, 4.919, 18.262], [8.839, 0.182, 21.862], [0.864, 0.181, 21.672], [6.114, 0.182, 21.662], [9.482, 5.368, 17.929], [9.95, 5.436, 22.147], [4.607, 8.584, 19.742], [9.165, 9.1, 12.881], [3.299, 8.848, 19.138], [6.08, 3.676, 12.493], [5.226, 8.387, 16.412], [5.392, 2.904, 17.687], [7.744, 2.383, 19.543], [9.146, 2.617, 14.306], [4.775, 3.115, 14.979], [2.941, 2.402, 13.101], [1.576, 7.263, 16.365], [6.181, 9.243, 16.022], [2.674, 3.642, 15.022], [5.386, 7.38, 17.304], [2.265, 5.268, 19.393], [9.182, 8.596, 16.286], [3.347, 9.509, 15.065], [5.23, 1.878, 13.25], [4.003, 10.127, 14.002], [8.102, 9.444, 13.615]]}, "structure_after_r2SCAN": {"cell_angstrom": [10.5, 10.5, 29.0], "elements": "O O O O Si O Si O O O O O Si O O Si Si Si O Si Si O O O Si O Si O O Si O O O Si O O O O O Si Si O O Si O O O O O Si Si O O O O O O Si Si O Si O O O Si Si O O Si O O Si O O Hf Hf O O O O O O O O O Hf Hf O Hf O Hf Hf Hf Hf O O Hf O Hf O O O O O O O O Hf Hf O Hf Hf Hf O O O Hf O O O O O O Hf O Hf O O O O O O Hf Hf O O O Hf O O O O Hf Hf O B B O B O O Dy O O Dy O Dy O O O B Dy O O", "tags": "10110000110111101011100100001110110111110001000101110100000011100101001011211212112221121211122221221211121222221122222121121111121221211112221211111111111111111111", "positions_angstrom": [[3.899, 8.443, 10.189], [8.443, 6.073, 7.866], [5.342, 6.136, 13.686], [5.073, 10.44, 11.739], [9.724, 2.888, 8.348], [2.887, 0.908, 8.052], [4.263, 3.494, 7.02], [10.034, 6.24, 5.856], [0.802, 9.342, 10.123], [1.032, 1.432, 11.216], [4.219, 4.968, 6.353], [9.08, 6.414, 10.342], [3.814, 1.704, 9.121], [2.914, 5.594, 12.629], [0.207, 5.693, 12.247], [7.697, 0.242, 5.878], [2.224, 2.469, 11.579], [8.454, 5.959, 6.233], [6.803, 1.725, 11.026], [1.672, 5.422, 11.585], [3.794, 6.611, 13.632], [3.634, 6.554, 8.215], [2.22, 6.694, 6.051], [0.815, 3.068, 14.81], [1.938, 1.7, 6.966], [7.77, 4.581, 5.643], [6.352, 8.117, 6.137], [4.83, 7.526, 5.993], [7.642, 4.194, 9.889], [5.995, 0.42, 10.468], [8.809, 3.056, 12.117], [3.028, 2.708, 6.264], [8.927, 8.778, 8.952], [8.715, 5.282, 9.27], [8.655, 2.882, 7.16], [9.047, 2.045, 9.588], [3.892, 8.083, 12.972], [-0.34, 6.108, 16.152], [3.454, 1.888, 10.673], [8.092, 2.797, 10.729], [7.491, 9.409, 8.52], [9.236, 10.458, 5.434], [0.541, 7.594, 7.951], [0.95, 10.328, 11.424], [6.641, 9.567, 5.405], [3.904, 3.24, 8.612], [10.012, 4.357, 8.982], [6.908, 9.721, 9.983], [6.643, 8.289, 7.72], [3.204, 7.221, 9.604], [6.599, 5.168, 13.244], [2.369, 9.925, 12.051], [7.672, 0.173, 7.512], [9.605, 7.959, 12.394], [0.144, 10.117, 7.719], [0.609, 8.67, 5.55], [5.844, 3.1, 6.849], [0.024, 8.908, 8.799], [0.727, 7.261, 6.351], [7.322, 1.73, 5.325], [9.263, 6.472, 11.947], [1.712, 3.908, 11.06], [2.034, 6.406, 10.322], [1.306, 0.767, 5.794], [0.179, 10.134, 6.088], [3.863, 9.62, 12.52], [0.671, 2.4, 7.767], [7.886, 5.971, 12.6], [3.73, 6.478, 6.617], [7.495, 7.1, 5.591], [5.185, 0.875, 9.151], [7.357, 3.101, 6.232], [9.719, 1.104, 14.942], [8.183, 0.427, 17.471], [7.365, 7.567, 23.066], [9.142, 9.251, 18.075], [2.284, 9.27, 19.998], [8.512, 2.318, 23.494], [10.216, 5.824, 19.82], [8.839, 4.069, 21.681], [4.815, 2.476, 19.836], [6.895, 1.644, 14.677], [3.262, 5.814, 23.492], [0.865, 4.065, 21.489], [0.826, 9.317, 23.447], [1.273, 0.545, 19.493], [5.943, 7.378, 18.992], [8.514, 9.316, 23.495], [3.824, 1.975, 18.173], [6.113, 4.07, 21.482], [9.056, 2.203, 18.149], [8.089, 10.39, 15.312], [1.468, 7.357, 19.49], [7.365, 4.068, 23.068], [3.268, 9.321, 23.491], [6.072, 9.319, 23.436], [4.704, 9.32, 21.961], [10.157, 9.706, 19.729], [9.956, 9.318, 21.972], [3.267, 2.318, 23.49], [7.316, 4.59, 14.6], [3.584, 4.068, 21.674], [2.891, 6.41, 14.965], [2.231, 2.453, 19.205], [10.184, 4.022, 17.981], [3.588, 7.568, 21.681], [8.403, 3.038, 16.424], [4.704, 2.32, 21.961], [7.368, 0.566, 23.068], [0.823, 2.319, 23.449], [9.956, 2.319, 21.973], [2.118, 4.066, 23.071], [6.492, 3.26, 15.871], [7.907, 7.848, 18.626], [8.837, 7.571, 21.676], [6.068, 5.818, 23.438], [2.118, 7.568, 23.072], [6.114, 7.566, 21.48], [0.867, 7.57, 21.488], [5.127, 5.751, 19.787], [3.588, 0.57, 21.674], [0.055, 7.643, 18.088], [0.376, 0.898, 17.615], [2.122, 0.567, 23.073], [4.107, 9.034, 15.875], [6.177, 3.973, 19.344], [2.731, 2.326, 16.427], [10.319, 2.193, 19.86], [2.077, 10.036, 15.256], [0.82, 5.822, 23.44], [2.619, 8.198, 17.989], [8.51, 5.82, 23.491], [4.701, 5.817, 21.963], [1.055, 1.251, 15.763], [6.072, 2.32, 23.435], [3.225, 10.6, 18.352], [10.192, 10.186, 12.4], [1.011, 4.084, 19.467], [7.316, 5.309, 18.19], [8.84, 0.568, 21.682], [0.866, 0.567, 21.492], [6.115, 0.567, 21.482], [9.255, 5.877, 17.891], [9.952, 5.821, 21.967], [4.607, 8.852, 19.438], [9.275, 9.231, 12.774], [3.284, 9.188, 18.89], [6.027, 3.99, 12.333], [5.402, 8.64, 16.264], [5.351, 3.24, 17.517], [7.679, 2.724, 19.351], [9.23, 3.139, 14.266], [4.802, 3.363, 14.773], [2.912, 2.577, 13.025], [1.087, 7.749, 16.147], [6.468, 9.351, 15.854], [2.747, 3.979, 14.869], [5.478, 7.569, 17.095], [2.248, 5.577, 19.133], [9.644, 9.116, 16.101], [3.438, 9.865, 15.068], [5.249, 2.134, 13.077], [4.053, 10.456, 13.95], [8.204, 9.556, 13.498]]}, "notes_on_the_results": {"known_limit": "Where our DFT code holds a lanthanide's 4f shell in the core, it uses pslibrary's PAW files with an added f projector. That projector was set by agreement with VASP, so a repeat in VASP isn't wholly independent. "}, "run_times": ["melt and quench of 2 cells with the learned potential PET-MAD, 64 runs (164 atoms): 2,063 to 5,415 s each on 4 vCPUs (AMD EPYC, Intel Xeon).", "r²SCAN relaxation in our DFT code, 128 runs (164 atoms): 121 to 945 s each on 16 vCPUs (AMD EPYC, Intel Xeon).", "HSE06 single point in our DFT code, 4 runs (164 atoms): 488 to 1,310 s each on 16 vCPUs (AMD EPYC, Intel Xeon)."]}